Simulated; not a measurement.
{"formula": "Mn", "space_group": "Cmcm", "property": "plasma frequency and Fermi velocity", "method": {"name": "r²SCAN", "program": "The DFT code and BoltzTraP2 26.3.1", "known_error": "In our tests on 28 metals, its plasma frequencies missed the measured ones by 13% in the median and were mostly too high, most of all in the magnets Fe and FeSn, at 1.7 and 2.6 times the measured."}, "notes": ["BoltzTraP2 interpolated the bands from 2632 irreducible k-points. The sums over the Fermi surface are at 300 K, without spin–orbit coupling. The plasma frequency is Drude's, unscreened. All electrons are taken to have one mean free path λ, which isn't calculated. Correlations that make electrons heavier are left out.", "These are the figures of the magnetic order that is given, and can change much with that order.", "The remaining notes are on the crystal's structure and ground state.", "r²SCAN can give a metal moments that are too large, or that the real one lacks, and can choose the wrong order.", "r²SCAN's large moments on Mn made several metals' volumes over 5% too large in our tests."], "structure": {"cell": {"a": 2.761, "b": 10.148, "c": 8.542}, "sites": [["Mn", "4c", 0, 0.0243, 0.25], ["Mn", "4c", 0, 0.7496, 0.25], ["Mn", "8f", 0, 0.3691, 0.0313]], "relaxed_in": "r²SCAN", "starting_structure": "a calculated one from the Alexandria database"}, "values": {"plasma_frequency_eV": 2.6, "rms_fermi_velocity_1e5_m_per_s": 2.62, "resistivity_times_mean_free_path_1e-16_ohm_m2": 21.2, "lowest_plasma_frequency_eV": 1.44, "highest_plasma_frequency_eV": 3.59, "resistivity_times_mean_free_path_along_best_axis_1e-16_ohm_m2": 12.3, "resistivity_times_mean_free_path_along_worst_axis_1e-16_ohm_m2": 55.2}, "ground_state": {"method": "r²SCAN", "program": "dft", "energy_above_hull_meV_per_atom": 84, "magnetic_order": "antiferromagnetic"}, "notes_on_the_results": {"notes": ["The plasma frequency is 3.59 eV along a, 2.29 along c and 1.44 along b, with a root mean square of 2.60. On their own k-mesh, these sums have 0.56 states per eV and atom at the Fermi level.", "The resistivity times λ is 12.3 × 10⁻¹⁶ Ω m² along a, 23.7 along c and 55.2 along b, with a harmonic mean of 21.2.", "The remaining notes are on the crystal's structure and ground state.", "Another structure of this formula, in space group Im-3m, lies 84 meV per atom below the crystal."]}, "run_times": {"this_property": ["r²SCAN single point with band energies, 19 runs (16 atoms, 360 k-points, spin-polarised): from 20 s (bands at 70 k-points) to 86 s (bands at 320 k-points) on 16 vCPUs (AMD EPYC), summing to 16 min.", "BoltzTraP2, band interpolation and Boltzmann transport, 5 runs (16 atoms, 24 bands): from 6 s (168 irreducible k-points) to 64 s (2,632 irreducible k-points) on 4 vCPUs (AMD EPYC), summing to 1.7 min.", "Together these used 4.4 vCPU-hours."]}}